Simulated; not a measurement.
{"formula": "Fe2AlGe", "space_group": "P4/mmm", "property": "plasma frequency and Fermi velocity", "method": {"name": "r²SCAN", "program": "The DFT code and BoltzTraP2 26.3.1", "known_error": "In our tests on 28 metals, its plasma frequencies missed the measured ones by 13% in the median and were mostly too high, most of all in the magnets Fe and FeSn, at 1.7 and 2.6 times the measured."}, "notes": ["BoltzTraP2 interpolated the bands from 648 irreducible k-points. The sums over the Fermi surface are at 300 K, without spin–orbit coupling. The plasma frequency is Drude's, unscreened. All electrons are taken to have one mean free path λ, which isn't calculated. Correlations that make electrons heavier are left out.", "These are the figures of the magnetic order that is given, and can change much with that order.", "The remaining notes are on the crystal's structure and ground state.", "r²SCAN puts the magnetic metals Cr, Fe and Co too low in energy beside many of their compounds, so one that has been made can seem unstable, most of all where that element is among its competing phases.", "r²SCAN can give a metal moments that are too large, or that the real one lacks, and can choose the wrong order."], "caution": "The crystal's structure or ground state is in some doubt; see the notes after the results.", "values": {"plasma_frequency_eV": 4.4, "rms_fermi_velocity_1e5_m_per_s": 3.47, "resistivity_times_mean_free_path_1e-16_ohm_m2": 10.3, "lowest_plasma_frequency_eV": 4.32, "highest_plasma_frequency_eV": 4.57, "resistivity_times_mean_free_path_along_best_axis_1e-16_ohm_m2": 10.1, "resistivity_times_mean_free_path_along_worst_axis_1e-16_ohm_m2": 10.6}, "structure": {"cell": {"a": 4.04, "c": 3.002}, "sites": [["Fe", "2e", 0, 0.5, 0.5], ["Al", "1a", 0, 0, 0], ["Ge", "1c", 0.5, 0.5, 0]], "relaxed_in": "r²SCAN", "starting_structure": "a calculated one from the Alexandria database"}, "ground_state": {"method": "r²SCAN", "program": "dft", "energy_above_hull_meV_per_atom": 175, "magnetic_order": "antiferromagnetic", "kind_of_order_is_decided_in_this_method": false}, "notes_on_the_results": {"notes": ["The plasma frequency is 4.32 eV in the ab plane and 4.57 along c, with a root mean square of 4.40.", "The resistivity times λ is 10.1 × 10⁻¹⁶ Ω m² in the ab plane and 10.6 along c, with a harmonic mean of 10.3.", "The remaining notes are on the crystal's structure and ground state.", "The magnetic order is undecided, since a last start reached a state below the one that is given, and no other orders were tried there.", "Relaxed from the opposed order's symmetrised structure and larger moments, the crystal reaches a state with parallel spins that lies 33 meV per Fe below the state that is given."]}, "run_times": {"this_property": ["r²SCAN single point with band energies, 3 runs (4 atoms, 4,608 k-points, spin-polarised): from 11 s (bands at 246 k-points) to 13 s (bands at 320 k-points) on 16 vCPUs (AMD EPYC), summing to 37 s.", "BoltzTraP2, band interpolation and Boltzmann transport, 2 runs (4 atoms, 8 bands): 17 s (246 irreducible k-points) and 18 s (648 irreducible k-points) on 4 vCPUs (AMD EPYC).", "Together these used 12 vCPU-minutes."]}}